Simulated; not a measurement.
{"formula": "DyPtSb", "space_group": "F-43m", "property": "point defect", "of": {"defect": "Ge on Sb's site"}, "method": {"name": "HSE06 supercell at one k-point, with the atoms held where r²SCAN left them after a search in PBEsol, and corrected for its size", "program": "VASP 6.6.1, with our DFT code for the band gap and the permittivities, and pydefect 0.10.1 for the correction"}, "notes": ["Charges from +1 to −1 were calculated, in a supercell of 48 atoms whose images lie 11.4 Å apart. There, at one mean-value k-point, away from Γ, VASP relaxed eight defect structures with PBEsol, and then, with r²SCAN, the best at each charge that the defect held. A relaxation stops, often at its first step in the second functional, once it is predicted to gain under 4 meV more in the first or 8 meV in the second, and that gain is counted. One that runs out of steps may have up to 50 meV left. The size correction (after Kumagai and Oba) uses a static permittivity of 19.4. Across a direct gap of only 0.44 eV that permittivity may be too large, and so the correction too small.", "This method can miss carriers that trap themselves on low-spin Co in its oxides, so it may miss one on Pt here, and a shallow level may in truth be deep.", "Only the nearest neighbours are listed, so longer bonds may be left out.", "A shallow level's depth isn't the hybrid's own, since the model takes its mass and permittivity from the study in r²SCAN.", "The remaining notes are on the crystal's structure and ground state.", "Dy is calculated as trivalent, with its 4f electrons held in the core, so their moment and levels are left out. Its PAW file is pslibrary's, regenerated with an added f projector that was set by agreement with VASP.", "The ground state's band edges weren't searched for again with spin–orbit coupling, so its gap with that may be too wide. The ground state's two gaps alone don't show whether spin–orbit coupling has inverted the bands.", "With spin–orbit coupling a gap in r²SCAN is usually too narrow, unless the bands are inverted, so it needn't be nearer the real one than the gap without.", "The ground state's values with spin–orbit coupling are our DFT code's without it, plus the changes that VASP finds in r²SCAN, since our DFT code can't add it with our PAW files that hold 4f electrons in the core."], "caution": "Some of these results are doubtful; see the notes after them.", "values": {"host_band_gap_eV": 0.77, "stable_charges": [0, -1], "transition_levels": [{"charges": "0/-1", "above_valence_band_eV": 0.01, "below_conduction_band_eV": 0.76, "kind": "shallow acceptor"}]}, "structure": {"cell": {"a": 6.568}, "sites": [["Dy", "4a", 0, 0, 0], ["Pt", "4c", 0.25, 0.25, 0.25], ["Sb", "4b", 0.5, 0.5, 0.5]], "relaxed_in": "r²SCAN", "starting_structure": "a calculated one from the Materials Project"}, "ground_state": {"method": "r²SCAN", "program": "our DFT code", "energy_above_hull_meV_per_atom": 0, "magnetic_order_without_4f_moments": "none"}, "notes_on_the_results": {"notes": ["VASP then ran HSE06 on two of the defect's structures and on the perfect cell, with the atoms held. Those are the states that were stable in r²SCAN or might become so, and the hybrid hasn't tested any other charge. The valence-band top is the perfect cell's highest level, moved by r²SCAN's step from its k-point to the true top, and the gap of 0.8 eV is HSE06's by our DFT code. These values leave out spin–orbit coupling, which narrows the ground state's gap by 0.24 eV. The 4f electrons of Dy are held in the core, so any band edge, level or trapping that they would bring is left out.", "As the Fermi level rises through the gap, the defect's charge goes from 0 to −1. (0/−1) is shallow: no deeper state of its hole was found, and a hydrogen-like model with a calculated band mass of 0.32 free-electron masses binds it by roughly 0.012 eV. No positive state was found to be stable in the gap.", "Counting from the valence-band top, the study from r²SCAN's energies, in the same gap, has (0/−1) shallow, about 0.012 eV from the valence-band top by a hydrogen-like model.", "At a charge of −1, it has 4 Pt at 2.80 Å and 6 Dy at 3.23 Å, where Sb had 4 Pt at 2.84 Å and 6 Dy at 3.28 Å.", "In HSE06 some of the charge is in a band at a charge of 0, so that state is left out.", "These further numbers aren't settled. A state at a charge of 0 isn't counted, since some of the charge is in a band. If it is counted, then by HSE06's own states, at 0 and −1, (0/−1) lies 0.29 eV inside the valence band. The energy of so spread a hole depends on the cell. At its one k-point, the perfect crystal's highest filled level lies 0.56 eV below the valence-band top, and the hole gains up to 0.12 eV by exchange with itself.", "The remaining notes are on the crystal's structure and ground state.", "Without spin–orbit coupling, a narrow gap in r²SCAN of a compound of Sb, Te, Hg or Tl can be too wide as well as too narrow."], "on_the_method": {"known_error": "Only two deep acceptors' levels were checked, which were 0.06 and 0.13 eV deeper than measured."}}, "run_times": {"this_property": ["Our DFT code, r²SCAN single point (3 atoms, 5×5×5 k-mesh): 4 s on 4 vCPUs (AMD EPYC).", "Our DFT code, HSE06 single point (3 atoms, 6×6×6 k-mesh): 10 s on 16 vCPUs (AMD EPYC).", "Our DFT code, r²SCAN single point with band energies (3 atoms, 7×7×7 k-mesh, bands at 4 k-points): 5 s on 4 vCPUs (AMD EPYC).", "Our DFT code, r²SCAN DFPT Γ-point phonons, permittivity and Born charges with their ground state (3 atoms, 8×8×8 k-mesh, 10×10×10 non-uniform k-mesh for the field's response in a reduced basis): 2.3 min on 4 vCPUs (AMD EPYC).", "pydefect, finite-size charge corrections, 8 runs: 2 s each on 4 vCPUs (AMD EPYC), summing to 16 s.", "Its runs, timed or not, include those on the perfect crystal, and the semilocal search for the defect's structures."]}}